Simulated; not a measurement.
{"formula": "EuAg2Si2", "space_group": "I4/mmm", "property": "altermagnetism and spin splitting", "method": {"name": "r²SCAN", "program": "dft", "known_error": "Its classing of a given order agreed with a second analysis for all 137 antiferromagnets in our tests, so it is as sure as the calculated order and structure."}, "notes": ["These values belong to the calculated collinear order, which may well not be the real one, and another order would have others.", "In the calculated order, spins are opposed in half of the Eu–Eu pairs at 4.28 Å and in all at 6.05 Å. The real crystal's pattern can be another.", "The remaining notes are on the crystal's structure and ground state.", "r²SCAN puts Eu's filled 4f levels too high, which narrows the gap of a compound of divalent Eu or closes it, and its volume can be 5% too small.", "r²SCAN can choose the wrong magnetic order in a metal."], "values": {"is_altermagnet": false, "largest_spin_moment_within_a_sphere_μB": 6.75}, "structure": {"cell": {"a": 4.279, "c": 10.599}, "sites": [["Eu", "2a", 0, 0, 0], ["Ag", "4d", 0, 0.5, 0.25], ["Si", "4e", 0, 0, 0.3913]], "relaxed_in": "r²SCAN", "starting_structure": "a measured one from the Crystallography Open Database"}, "ground_state": {"method": "r²SCAN", "program": "dft", "energy_above_hull_meV_per_atom": 0, "magnetic_order": "antiferromagnetic"}, "notes_on_the_results": {"notes": ["It isn't an altermagnet, since a translation takes one spin's atoms to the other's, which makes the two spins' bands the same at every k-point. None of the orders that were searched is one."]}}